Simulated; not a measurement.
{"title": "HCOOH breaking the Si–O back bond of (*O)₂Si(OH)₂, on α-cristobalite SiO₂(101) with 4.9 single silanols per nm² (after 1 H₂O)", "sort": "cleavage of a back bond", "process": "chemical etching, by neutral molecules or atoms in a vacuum, with no ions, light or solvent", "equation": "(*O)₂Si(OH)₂ + HCOOH(g) → (*O)Si(OCHO)(OH)₂ + *OH", "notation": "A star marks an atom that is bound to the rest of the solid, a dot a dangling bond, and (g) one molecule or atom in the gas.", "surface": "α-cristobalite SiO₂(101) with 4.9 single silanols per nm². The surface had already been through (*O)₃Si(OH) + H₂O(g) → (*O)₂Si(OH)₂ + *OH. Each earlier step gave the lowest such product that a search found, whatever its barrier.", "molecules": ["HCOOH, formic acid"], "series": [{"series": "A molecule breaks one of a surface atom's bonds (the proton's relay: none; the surface: α-cristobalite SiO₂(101) with 4.9 single silanols per nm²; the site: 1; the bond: to *O (a back bond); the atom's end groups: (OH)₂; the atom's bonds to the solid: 2; the earlier steps: 1 × H₂O)", "what_changes": "the etchant", "here": "HCOOH"}, {"series": "A molecule breaks one of a surface atom's bonds (the etchant: HCOOH; the proton's relay: none; the atom's end groups: (OH)₂; the atom's bonds to the solid: 2; the earlier steps: 1 × H₂O; the kind of bond: one to the solid)", "what_changes": "the surface and its site", "here": "α-cristobalite SiO₂(101) with 4.9 single silanols per nm²; site 1; (*O)₂Si(OH)₂; bond to *O (a back bond)"}, {"series": "A molecule breaks one of a surface atom's bonds (the etchant: HCOOH; the proton's relay: none; the surface: α-cristobalite SiO₂(101) with 4.9 single silanols per nm²; the site: 1; the atom's end groups at first: (OH); the kind of bond: one to the solid; the earlier steps' gas: H₂O)", "what_changes": "the number of earlier steps on that atom", "here": "1, (*O)₂Si(OH)₂, bond to *O (a back bond)"}], "method": {"slab": "The slab was cut from the bulk crystal, with two sheets of tetrahedra. Its lowest layers are held at the bulk's places, and their cut bonds are capped with H. Its top was annealed with the learned potential PET-MAD-S 1.6, and r²SCAN+rVV10 then chose among several forms. For this record DFT relaxed all but the 40 held atoms of the slab's 115 (Si₃₂H₁₈O₆₅), in a periodic cell of 12.86 by 12.86 Å at 99° (1.63 nm²) that is 25 Å high. The cell's sides and the held atoms' places were set beforehand, with our DFT code, another plane-wave PAW code.", "dft": "Plane-wave PAW DFT in VASP 6.6.1, with a cutoff of 500 eV, the Γ point alone, Gaussian smearing of 0.01 eV and a dipole correction. Each gas is one molecule in a box, at the same cutoff. The PAW datasets are VASP's C_GW_new, H_GW, O_GW_new and Si, whose projectors are applied in real space on slabs. Structures were converged on r²SCAN+rVV10's own forces, to 0.03 eV/Å unless a doubt says otherwise, by our optimiser, in which a learned potential only chooses the next point. A few later relaxations took BFGS steps instead. Each energy is then a single point from a fresh start, with its total moment held at a whole number. Where a closed shell on a slab had orbitals that polarise easily, or a narrow gap, a start with opposed moments was tried too, and a triplet if that won, if the gap was narrow or, in r²SCAN+rVV10, if one atom had filled and empty levels close together. A molecule with a small gap was tried at other total moments. Other methods began from r²SCAN+rVV10's moments, and on a slab kept an open shell's total. The lowest state is given, and that search can miss a lower one. The values in HSE06-D3(BJ), rev-vdW-DF2 and RPBE are such single points on r²SCAN+rVV10's structures, and not those methods' own minima or saddles. RPBE has no dispersion term, so can put a state that dispersion binds, as it does a large adsorbed molecule, far too high. Short launches in RPBE start each run, seed its spins, and print the charges of r²SCAN+rVV10's orbitals, which they then hold still. Their energies and forces, of which VASP can warn, aren't used. HSE06's exact exchange is on VASP's coarser grid (PRECFOCK = Fast), which by an estimate puts about 1% of such cases off by 0.02 to 0.05 eV, or over 10% of a small value.", "search": "Paths were searched with the potential PET-MAD (PET-MAD-S 1.6, learned from r²SCAN without spin), with D3(BJ) added. From 2 choices of reacting atoms it relaxed 154 poses with the bonds half made, tried to climb from 8 of them to saddles, and drove the bonds from 16 other starts, and found 17 paths, repeats included. 5 of the lowest paths were then tried in DFT. The record gives one that runs downhill from the gas if there is one, and otherwise the lowest, preferring those without side reactions. Each saddle has a negative curvature in DFT, and was followed down on both sides. A lower path, or another reaction altogether, may exist. Any barrier between the gas and the path's start wasn't searched for in DFT. Beside those counts, a second search from 24 new starts, with another learned potential, offered DFT two further paths. The lowest product was also sought by a second search, from new starts.", "clusters": "A value “on a cluster” is the slab's in HSE06-D3(BJ), plus the named method's less HSE06-D3(BJ)'s on CH8O6Si2, which is cut from each structure around the reacting atoms, with H on its 4 cut bonds. A gas is its own cluster. Those runs are PySCF's, all-electron and scalar-relativistic (X2C), with density fitting and no counterpoise correction. The functionals are in x2c-TZVPPall with added diffuse functions, and the VV10 and rVV10 terms are evaluated on densities that were converged without them. CCSD(T) is on restricted Hartree–Fock orbitals in x2c-TZVPPall, with a frozen core, and without the empty natural orbitals that MP2 and HSE06 hardly fill. MP2 adds those orbitals and the step to x2c-QZVPPall with diffuse functions, without extrapolating. Whatever the cluster leaves out, such as most of a molecule's binding by dispersion, stays the hybrid's. As a test of the cut, the change from r²SCAN+rVV10 to HSE06-D3(BJ) in the barrier differs by 0.03 eV between cluster and slab, or 2% of that value. In six steps of deposition, ωB97M-V's values on a cluster lay a mean 0.07 eV (6%) from its values on the whole slab in our DFT code, mostly binding more, and 0.19 eV (25%) for one adsorption.", "zero_point_terms": "They are harmonic, from the vibrations of 13 atoms at and around the reacting bonds, with all the others held. DFT's are from central differences of 0.03 Å, which soften the turning of an X–H, so that a free H₂'s or HF's reads up to about 200i cm⁻¹. "}, "known_errors": ["Where 17 saddles from the same search were set against experiments, mostly for small molecules on silicon and metals, r²SCAN+rVV10's energy from the gas was off by 0.38 eV on average (70% of their mean size), and too low in 16. Against seven measured activation energies of eliminations from silanes, halodisilanes and germanes in the gas, r²SCAN+rVV10 with zero-point terms was off by 0.18 eV on average (8%), and missed our mark on the changes between like reactions (0.28 eV off, or about 100% of their mean size). On those molecules ωB97M-V (7%) and CCSD(T) (5%) met our marks. The highest step of one atom's removal didn't predict the measured activation energies of eight whole etches of Si and SiO₂, and missed our mark. Three of those, all by halogens or their atoms, had a stage for which no path to a stable product was found, and the other five were off by 0.8 eV on average (about 80%). These checks, and any counts of repeated searches, are from calculations in our DFT code, another code. The quickest 26 of 28 steps that were searched afresh in both codes had the same sort of outcome, though in one a search found only a part of the path. Their r²SCAN+rVV10 barriers and other energies differed by a mean 0.018 eV (under 2%), and by at most 0.05 eV but for two reaction energies (0.13 and 0.28 eV), whose searches probably found different products. The other 2 weren't compared.", "In a random 44 steps with a whole barrier, a harder search from another seed moved that by a mean 0.04 eV (3%), and lowered no highest saddle by over 0.05 eV, but in two it found only a barrier 0.3 or 0.5 eV (5 or 48%) higher. Of eight with a partial or stray path, it lowered one by 1.05 eV (75% of those barriers' mean). Of 11 with no barrier, it gave a saddle in one. ", "Energies are electronic ones, extrapolated to no smearing, with no zero-point, thermal or entropy terms and no spin–orbit coupling. They hold for this slab and coverage, and the slab's size wasn't varied for this case.", "A surface that earlier steps prepared may not be in its lowest form. "], "reacting_bonds": {"mechanism_searched": "The reacting Si atom gains OCHO, and the O atom from which it parts gains H.", "site_and_mechanism": "directly", "bonds_to_form": ["Si81–O118", "O85–H119"], "bonds_to_break": ["O116–H119", "Si81–O85"]}, "outcome": "One saddle was found on the path.", "values": [{"quantity": "barrier", "definition": "The energy of the saddle less that of the adsorbed complex. The path itself starts 0.33 eV above the latter, and no barrier between those two was calculated.", "eV": {"r²SCAN+rVV10": 1.38, "CCSD(T) on a cluster": 1.48, "HSE06-D3(BJ)": 1.46, "rev-vdW-DF2": 1.35, "RPBE": 1.53, "ωB97M-V on a cluster": 1.41}, "agreement": "The slab's 3 methods with dispersion span 0.11 eV, or 8% of r²SCAN+rVV10's value.", "zero_point_term_to_add_eV": {"r²SCAN+rVV10": 0.01}}, {"quantity": "saddle's energy from the gas", "definition": "The energy of the saddle less that of the reactants apart. It's negative where the saddle lies below the gas's level.", "eV": {"r²SCAN+rVV10": 0.49, "CCSD(T) on a cluster": 0.65, "HSE06-D3(BJ)": 0.61, "rev-vdW-DF2": 0.52, "RPBE": 1.19, "ωB97M-V on a cluster": 0.57}, "agreement": "The slab's 3 methods with dispersion agree on the sign, and span 0.12 eV, or 24% of r²SCAN+rVV10's value. RPBE, without dispersion, has the same sign as r²SCAN+rVV10.", "zero_point_term_to_add_eV": {"r²SCAN+rVV10": 0.08}}, {"quantity": "reverse barrier", "definition": "The energy of the saddle less that of the path's end.", "eV": {"r²SCAN+rVV10": 0.51, "CCSD(T) on a cluster": 0.59, "HSE06-D3(BJ)": 0.55, "rev-vdW-DF2": 0.46, "RPBE": 0.51, "ωB97M-V on a cluster": 0.55}, "agreement": "The slab's 3 methods with dispersion span 0.09 eV, or 18% of r²SCAN+rVV10's value.", "zero_point_term_to_add_eV": {"r²SCAN+rVV10": 0.03}}, {"quantity": "adsorption energy", "definition": "The energy of the adsorbed complex less that of the reactants apart. It's negative where the gas binds, before it reacts. Only places near the reacting sites were searched.", "eV": {"r²SCAN+rVV10": -0.89, "CCSD(T) on a cluster": -0.83, "HSE06-D3(BJ)": -0.85, "rev-vdW-DF2": -0.83, "RPBE": -0.33, "ωB97M-V on a cluster": -0.83}, "agreement": "The slab's 3 methods with dispersion agree on the sign, and span 0.06 eV, or 7% of r²SCAN+rVV10's value. RPBE, without dispersion, has the same sign as r²SCAN+rVV10.", "zero_point_term_to_add_eV": {"r²SCAN+rVV10": 0.07}}, {"quantity": "reaction energy", "definition": "The energy of the path's end less that of the reactants apart. It's negative where the step releases energy. The product is the minimum in which this path ends, and may not be the lowest.", "eV": {"r²SCAN+rVV10": -0.03, "CCSD(T) on a cluster": 0.06, "HSE06-D3(BJ)": 0.06, "rev-vdW-DF2": 0.05, "RPBE": 0.68, "ωB97M-V on a cluster": 0.02}, "agreement": "The slab's 3 methods with dispersion lie on both sides of zero, and span 0.09 eV.", "zero_point_term_to_add_eV": {"r²SCAN+rVV10": 0.05}}, {"quantity": "reaction energy to the lowest product found", "definition": "The same equation's energy, to the lowest product found, which was built from another form of it by exchanging the places of unlike groups on one or two atoms, and relaxed by DFT. No path to that product was calculated. This case's series take this value. Its route or site: directly. In it O78 is bonded to H119 and Si54; Si81 is bonded to O113, O105, O85 and O118; O116 is bonded to C117; O118 is bonded to C117 and Si81; H119 is bonded to O78.", "eV": {"r²SCAN+rVV10": -0.44, "HSE06-D3(BJ)": -0.36, "rev-vdW-DF2": -0.36, "RPBE": 0.13}, "agreement": "The slab's 3 methods with dispersion agree on the sign, and span 0.08 eV, or 18% of r²SCAN+rVV10's value. RPBE, without dispersion, has the opposite sign to r²SCAN+rVV10."}], "rate_constants": {"about": "log₁₀ of rates in s⁻¹ over one saddle at one site, by harmonic transition-state theory. Each takes its method's energies, and r²SCAN+rVV10's quantum vibrations of the atoms that the zero-point terms cover, with those under 50 cm⁻¹ raised to that. The spread is that of the methods with dispersion. It isn't the whole error, since tunnelling, other paths, anharmonic motion and the other atoms' entropy are left out. None is given where a barrier is too low for the theory, or from a molecule that the method binds by under 3kT. They haven't been checked against measurements, and aren't rates of growth or etching.", "tables": [{"of": "From the gas over the saddle. It's for a free site and an ideal gas at 1 Torr, and holds while adsorbed molecules mostly desorb again. None is given where they would mostly fill the site.", "rates": [{"celsius": 250, "log10_per_second": {"r²SCAN+rVV10": -5.3, "CCSD(T) on a cluster": -6.9, "HSE06-D3(BJ)": -6.5, "rev-vdW-DF2": -5.6, "RPBE": -12.1, "ωB97M-V on a cluster": -6.2}, "spread_in_decades": 1.6}, {"celsius": 600, "log10_per_second": {"r²SCAN+rVV10": -3.0, "CCSD(T) on a cluster": -3.9, "HSE06-D3(BJ)": -3.7, "rev-vdW-DF2": -3.2, "RPBE": -7.1, "ωB97M-V on a cluster": -3.5}, "spread_in_decades": 0.9}]}, {"of": "From the adsorbed complex over the saddle. The molecule can desorb instead, so this doesn't rank gases by how readily they react.", "rates": [{"celsius": 25, "log10_per_second": {"r²SCAN+rVV10": -11.4, "CCSD(T) on a cluster": -13.0, "HSE06-D3(BJ)": -12.7, "rev-vdW-DF2": -10.8, "RPBE": -13.8, "ωB97M-V on a cluster": -11.8}, "spread_in_decades": 2.2}, {"celsius": 250, "log10_per_second": {"r²SCAN+rVV10": -1.3, "CCSD(T) on a cluster": -2.2, "HSE06-D3(BJ)": -2.1, "rev-vdW-DF2": -1.0, "RPBE": -2.7, "ωB97M-V on a cluster": -1.5}, "spread_in_decades": 1.2}, {"celsius": 600, "log10_per_second": {"r²SCAN+rVV10": 4.0, "CCSD(T) on a cluster": 3.5, "HSE06-D3(BJ)": 3.6, "rev-vdW-DF2": 4.2, "RPBE": 3.2, "ωB97M-V on a cluster": 3.9}, "spread_in_decades": 0.7}]}, {"of": "Backwards from the path's end over the saddle.", "rates": [{"celsius": 25, "log10_per_second": {"r²SCAN+rVV10": 3.3, "CCSD(T) on a cluster": 1.9, "HSE06-D3(BJ)": 2.7, "rev-vdW-DF2": 4.1, "RPBE": 3.3, "ωB97M-V on a cluster": 2.6}, "spread_in_decades": 2.2}, {"celsius": 250, "log10_per_second": {"r²SCAN+rVV10": 7.2, "CCSD(T) on a cluster": 6.4, "HSE06-D3(BJ)": 6.8, "rev-vdW-DF2": 7.7, "RPBE": 7.2, "ωB97M-V on a cluster": 6.8}, "spread_in_decades": 1.3}, {"celsius": 600, "log10_per_second": {"r²SCAN+rVV10": 9.2, "CCSD(T) on a cluster": 8.8, "HSE06-D3(BJ)": 9.0, "rev-vdW-DF2": 9.5, "RPBE": 9.3, "ωB97M-V on a cluster": 9.0}, "spread_in_decades": 0.7}]}]}, "notes": ["Where two minima follow each other on the path, the saddle between them wasn't located. They can differ in conformation or in bonding.", "Si81–O85 and O116–H119 parted between intermediate 1 and the path's end, along a rough scan that rose by 0.01 eV at most and stayed below the highest saddle."], "states": {"about": "All of these are r²SCAN+rVV10's, unless a key names another method. An atom's number is its place in the cell, and a bonded neighbour is any atom within about 1.3 times the sum of the covalent radii, which at a saddle can be a mere contact. Energies count from the surface before the step, with any arriving gas far away. An imaginary wavenumber is from DFT's curvature along a direction that the optimiser's model gave, so its size is roughly a lower limit. Stiff vibrations are the harmonic ones above 1300 cm⁻¹, of the atoms around the reacting bonds alone. A slab's gap and edges are those of the whole thin slab at its k-points, surface states and underside included, so they aren't the material's own. Where a molecule has no bound empty level, its LUMO is a state of its box. The dipole is the whole cell's, and is positive where its positive end is on top. Bader's charges are from VASP's smooth valence density, in basins that critic2 found, and in tests lay up to 0.23 e from those of our DFT code (about 6% of Si's, and 10% of H's). ", "in_order": [{"state": "the surface before the step", "is": "a minimum", "lengths_Å": {"Si81–O85": 1.62}, "stiff_vibrations_per_cm": [3798, 3821], "bonded_neighbours_Å": {"Si81": "O105 1.61, O78 1.62, O85 1.62, O113 1.63", "O85": "Si61 1.61, Si81 1.62"}, "bader_charges_e": {"Si81": 3.24, "O85": -1.63}, "gap_eV": {"r²SCAN+rVV10": 6.59, "HSE06-D3(BJ)": 7.73}, "band_edges_from_the_vacuum_eV": {"r²SCAN+rVV10": {"highest_filled": -8.41, "lowest_empty": -1.82}, "HSE06-D3(BJ)": {"highest_filled": -9.36, "lowest_empty": -1.63}}, "dipole_e_Å": -0.34, "angles_deg": {"Si81–O85–Si61": 157}}, {"state": "the arriving gas", "is": "a molecule of CH₂O₂", "lengths_Å": {"O116–H119": 0.97}, "stiff_vibrations_per_cm": [1392, 1813, 3029, 3675], "bonded_neighbours_Å": {"O116": "H119 0.97, C117 1.34", "O118": "C117 1.20", "H119": "O116 0.97"}, "bader_charges_e": {"O116": -1.19, "O118": -1.2, "H119": 0.64}, "homo_lumo_gap_eV": {"r²SCAN+rVV10": 6.05, "HSE06-D3(BJ)": 7.46}}, {"state": "the adsorbed complex", "is": "a minimum off the path, the lowest that was found with the gas whole, which may lie at another site", "energy_eV": -0.89, "lengths_Å": {"O116–H119": 0.99, "O118–H103": 1.68, "H119–O105": 1.86}, "stiff_vibrations_per_cm": [1346, 1412, 1721, 3101, 3350, 3744, 3752], "bonded_neighbours_Å": {"H103": "O99 0.98", "O105": "H109 0.97, Si81 1.64", "O116": "H119 0.99, C117 1.31", "O118": "C117 1.22", "H119": "O116 0.99"}, "bader_charges_e": {"H103": 0.67, "O105": -1.46, "O116": -1.24, "O118": -1.23, "H119": 0.7, "sum over the atoms from the gas": 0.02}, "gap_eV": {"r²SCAN+rVV10": 6.25, "HSE06-D3(BJ)": 7.68}, "dipole_e_Å": -0.11}, {"state": "the path's start", "is": "a minimum", "energy_eV": -0.57, "lengths_Å": {"Si81–O118": 3.17, "O85–H119": 2.01, "O116–H119": 0.98, "Si81–O85": 1.64}}, {"state": "the saddle", "is": "a saddle", "energy_eV": 0.49, "lengths_Å": {"Si81–O118": 2.06, "O85–H119": 1.8, "O116–H119": 0.99, "Si81–O85": 1.72}, "angles_deg": {"O85–Si81–O118": 82, "O116–H119–O85": 141, "Si81–O85–H119": 102}, "stiff_vibrations_per_cm": [1400, 1413, 1680, 3116, 3281, 3778, 3815], "bonded_neighbours_Å": {"Si81": "O113 1.63, O78 1.64, O105 1.71, O85 1.72, O118 2.06", "O85": "Si61 1.61, Si81 1.72", "O116": "H119 0.99, C117 1.29", "O118": "C117 1.23, Si81 2.06", "H119": "O116 0.99"}, "bader_charges_e": {"Si81": 3.23, "O85": -1.62, "O116": -1.22, "O118": -1.28, "H119": 0.69, "sum over the atoms from the gas": 0.0}, "gap_eV": {"r²SCAN+rVV10": 5.22, "HSE06-D3(BJ)": 6.65}, "dipole_e_Å": 0.31}, {"state": "intermediate 1", "is": "a minimum", "energy_eV": 0.37, "lengths_Å": {"Si81–O118": 1.85, "O85–H119": 1.61, "O116–H119": 1.02, "Si81–O85": 1.79}}, {"state": "the path's end", "is": "a minimum", "energy_eV": -0.03, "lengths_Å": {"Si81–O118": 1.66, "O85–H119": 0.98, "O116–H119": 1.83, "Si81–O85": 2.82}, "stiff_vibrations_per_cm": [1407, 1751, 3066, 3504, 3596, 3801], "bonded_neighbours_Å": {"Si81": "O113 1.60, O78 1.60, O118 1.66, O105 1.67", "O85": "H119 0.98, Si61 1.62", "O116": "C117 1.20", "O118": "C117 1.34, Si81 1.66", "H119": "O85 0.98"}, "bader_charges_e": {"Si81": 3.23, "O85": -1.5, "O116": -1.19, "O118": -1.39, "H119": 0.7, "sum over the atoms from the gas": -0.11}, "gap_eV": {"r²SCAN+rVV10": 5.87, "HSE06-D3(BJ)": 7.32}, "dipole_e_Å": 0.26}]}, "structures": {"about": "Positions in Å of the reacting groups and the atoms that hold them, with the vacuum along +z. The minima and saddles are r²SCAN+rVV10's. The slab is periodic in its plane, so two bonded atoms may be printed a cell apart.", "the path's start": "Si61 7.30 14.14 11.89; O78 3.67 13.50 12.36; Si81 4.74 13.27 13.54; O85 6.25 13.44 12.91; O105 4.40 14.37 14.67; O113 4.57 11.79 14.20; O116 7.83 11.85 14.86; C117 7.41 12.41 15.99; O118 6.65 13.34 16.07; H119 7.42 12.32 14.10; H120 7.84 11.89 16.85", "the saddle": "Si61 7.27 14.25 11.84; O78 3.86 13.50 12.30; Si81 4.72 13.36 13.69; O85 6.22 13.74 12.95; O105 3.31 13.62 14.63; O113 5.11 11.91 14.32; O116 7.62 14.09 15.17; C117 6.58 14.74 15.59; O118 5.43 14.64 15.13; H119 7.35 13.60 14.35; H120 6.78 15.41 16.42", "the path's end": "Si61 7.51 14.06 11.80; O78 3.58 13.31 12.55; Si81 4.01 13.04 14.07; O85 6.49 13.20 12.74; O105 2.59 12.98 14.94; O113 4.80 11.69 14.39; O116 6.85 13.97 15.26; C117 5.88 14.68 15.28; O118 4.70 14.40 14.72; H119 6.78 13.08 13.66; H120 5.86 15.67 15.75"}, "run_times": ["search for the lowest product with the learned potential PET-MAD and D3(BJ), 2 runs (115 to 120 atoms): 508 to 572 s each on 16 vCPUs (AMD EPYC).", "relaxations with the learned potential PET-MAD and D3(BJ) (115 atoms): 495 s on 8 vCPUs (AMD EPYC).", "search for the step's paths with the learned potential PET-MAD and D3(BJ) (120 atoms): 4,182 s on 16 vCPUs (AMD EPYC).", "starts for a second search with the learned potential PET-MAD and D3(BJ) (120 atoms): 363 s on 8 vCPUs (AMD EPYC).", "searches for saddles and their ends with a learned potential, and not DFT (120 atoms): 101 s on one shared H100.", "single points on a second search's paths with the learned potential PET-MAD and D3(BJ) (120 atoms): 132 s on 4 vCPUs (AMD EPYC).", "first guesses at the step's saddles with the learned potential PET-MAD and D3(BJ) (120 atoms): 280 s on 16 vCPUs (Intel Xeon).", "relaxations with a learned potential, and not DFT (120 atoms): 44 s on one shared H100.", "checks of the proposed structures with the learned potential PET-MAD and D3(BJ) (120 atoms): 38 s on 8 vCPUs (AMD EPYC).", "single points of a molecule or a capped cluster in HSE06-D3(BJ), ωB97M-V, r²SCAN+rVV10, in a triple-zeta basis, in PySCF, 5 runs (5 to 17 atoms): 19 to 130 s each on 8 vCPUs (AMD EPYC, Intel Xeon).", "CCSD(T) of a molecule or a capped cluster in a triple-zeta basis, with MP2 in a quadruple-zeta one, in PySCF, 2 runs (5 to 12 atoms): 14 to 153 s each on 8 vCPUs (AMD EPYC).", "CCSD(T) of a molecule or a capped cluster in a triple-zeta basis, with MP2 in a quadruple-zeta one, in PySCF, 3 runs (17 atoms): 583 to 715 s each on 16 vCPUs (AMD EPYC, Intel Xeon)."]}